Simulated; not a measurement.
{"formula": "Rb2CrBr6", "space_group": "Fm-3m", "property": "magnetocrystalline anisotropy and orbital moments", "method": {"name": "r²SCAN with spin–orbit coupling, by second variation with a local stand-in for r²SCAN's exchange–correlation kernel in the spins' response", "program": "dft", "known_error": "On 20 ferromagnetic metals in our tests, given their measured structures and orders, it had the measured easy direction for 15 and the anisotropy constant within a factor of two for 10, but another order can reverse its sign."}, "notes": ["These values belong to the calculated collinear order, which may well not be the real one, and another order would have others.", "The finest k-mesh has 576 points, with 288 empty bands and a smearing of 0.1 eV.", "The remaining notes are on the crystal's structure and ground state.", "r²SCAN+U+rVV10 can choose the wrong magnetic order, or give one to a crystal that really has none."], "caution": "The crystal's structure or ground state is in some doubt; see the notes after the results.", "structure": {"cell": {"a": 10.29}, "sites": [["Rb", "8c", 0.25, 0.25, 0.25], ["Cr", "4a", 0, 0, 0], ["Br", "24e", 0.2429, 0, 0]], "relaxed_in": "r²SCAN+U+rVV10 (U = 1 eV on Cr)", "starting_structure": "a calculated one from the Alexandria database"}, "values": {"anisotropy_constant_MJ_per_m3": null}, "ground_state": {"method": "r²SCAN+U+rVV10", "program": "dft", "energy_above_hull_meV_per_atom": 57, "magnetic_order": "antiferromagnetic", "kind_of_order_is_decided_in_this_method": false}, "notes_on_the_results": {"notes": ["None of the figures below is given as a value, since it is an oxide or a halide that comes out as a metal, which is often false and then spoils the anisotropy.", "Spin–orbit coupling is added to the collinear state by second variation. In r²SCAN the spin moments within atomic spheres are Cr ±2.73; Br ±0.05 and ±0.01 μB. This calculation leaves out the U, so its moments and gap differ from the ground state's.", "The spins come out lying in the plane at right angles to c. Along c they cost 0.49 meV per magnetic atom more, so K = −0.287 MJ/m³, to within about 0.075 from the k-points and their smearing. The order has less symmetry than the crystal, and this is for the domain whose spins are reversed by the shortest step along [011] and kept by that along [110].", "Orbital moments within atomic spheres, in second variation, with the spins along c and then along a, and positive where parallel to the atom's spin: Cr 0.005 and −0.005; Br 0.007 and 0.011 μB.", "In the calculated order, spins are opposed in 2/3 of the Cr–Cr pairs at 7.28 Å and in none at 10.29 Å. The real crystal's pattern can be another.", "The remaining notes are on the crystal's structure and ground state.", "The magnetic order is undecided, since the lowest states are too close to rank with confidence.", "The crystal comes out as a metal with its U, which suits insulators: a U favours moments, and an order of charges or orbitals that would open a gap can be missed."]}, "run_times": {"this_property": ["r²SCAN single point with force-theorem magnetic anisotropy, 2 runs (18 atoms, 72 k-points, spin-polarised): 1.7 min and 6.7 min (576-point k-mesh for the non-self-consistent bands) on 16 vCPUs (Intel Xeon).", "pymatgen, Ewald sums of magnetic dipoles: 1 s on 4 vCPUs (Intel Xeon).", "Together these used 2.2 vCPU-hours."]}}